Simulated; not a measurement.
{"formula": "KNdS2", "space_group": "R-3m", "property": "point defect", "of": {"defect": "Ba on K's site"}, "method": {"name": "HSE06 supercell at one k-point, with the atoms held where r²SCAN+rVV10 left them after a search in PBEsol, and corrected for its size", "program": "VASP 6.6.1, with our DFT code for the band gap and the permittivities, and pydefect 0.10.1 for the correction"}, "notes": ["Charges from +1 to −1 were calculated, in a supercell of 48 atoms whose images lie 11.3 Å apart. There, at one mean-value k-point, away from Γ, VASP relaxed nine defect structures with PBEsol, and then, with r²SCAN+rVV10, the best at each charge that the defect held. A relaxation stops, often at its first step in the second functional, once it is predicted to gain under 4 meV more in the first or 8 meV in the second, and that gain is counted. One that runs out of steps may have up to 50 meV left. The size correction (after Kumagai and Oba) uses a static permittivity of 7.2 to 14.5 by axis.", "Only the nearest neighbours are listed, so longer bonds may be left out.", "The remaining notes are on the crystal's structure and ground state.", "Nd is calculated as trivalent, with its 4f electrons held in the core, so their moment and levels are left out. Its PAW file is pslibrary's, regenerated with an added f projector that was set by agreement with VASP.", "The gap in r²SCAN+rVV10 is usually too narrow, but the 4f levels that are left out, above all Pr's and Tb's, can really lie inside a wide gap, and make the real one narrower still."], "caution": "Some of these results are doubtful; see the notes after them.", "structure": {"cell": {"a": 4.17, "c": 21.857}, "sites": [["K", "3a", 0, 0, 0], ["Nd", "3b", 0, 0, 0.5], ["S", "6c", 0, 0, 0.237]], "relaxed_in": "r²SCAN+rVV10", "starting_structure": "a measured one from the Crystallography Open Database"}, "values": {"host_band_gap_eV": 3.13, "stable_charges": [1, 0], "transition_levels": [{"charges": "+1/0", "above_valence_band_eV": 3.07, "below_conduction_band_eV": 0.06, "kind": "shallow donor"}]}, "ground_state": {"method": "r²SCAN+rVV10", "program": "our DFT code", "energy_above_hull_meV_per_atom": 0, "magnetic_order_without_4f_moments": "none"}, "notes_on_the_results": {"notes": ["VASP then ran HSE06 on two of the defect's structures and on the perfect cell, with the atoms held. Those are the states that were stable in r²SCAN or might become so, and the hybrid hasn't tested any other charge. The valence-band top is the perfect cell's highest level, moved by r²SCAN's step from its k-point to the true top, and the gap of 3.1 eV is HSE06's by our DFT code. The 4f electrons of Nd are held in the core, so any band edge, level or trapping that they would bring is left out.", "As the Fermi level rises through the gap, the defect's charge goes from +1 to 0. (+1/0) is shallow: no deeper state of its electron was found, and a hydrogen-like model with a calculated band mass of 0.55 free-electron masses binds it by roughly 0.057 eV. No negative state was found to be stable in the gap.", "Counting from the valence-band top, the study from r²SCAN+rVV10's energies, in the same gap, has (+1/0) shallow, about 0.057 eV from the conduction-band bottom by a hydrogen-like model.", "At a charge of +1, it has 6 S at 3.17 Å, where K had 6 S at 3.20 Å.", "In HSE06 some of the charge is in a band at a charge of 0, so that state is left out.", "At a charge of −1 the extra electrons spread widely from each of the search's usual starting structures that settled in PBEsol, whose conduction band lies too low. So three distorted starting structures were relaxed again at a k-point where that band lies 0.34 eV higher. None gave a settled structure with those electrons localised in the gap. A DX centre isn't ruled out.", "These further numbers aren't settled. A state at a charge of 0 isn't counted, since some of the charge is in a band. If it is counted, then by HSE06's own states, at +1 and 0, (+1/0) lies 0.20 eV below the conduction-band bottom. The energy of so spread an electron depends on the cell. At its one k-point, the perfect crystal's lowest empty level lies 0.12 eV above the conduction-band bottom, and the electron gains up to 0.10 eV by exchange with itself.", "A shallow level's depth isn't the hybrid's own, since the model takes its mass and permittivity from the study in r²SCAN. HSE06 often makes so wide a gap too narrow, by a few tenths of an eV or, in the widest, by over 2 eV, so levels may lie further from one edge or both than is given, and one just inside the true gap may be missed.", "The remaining notes are on the crystal's structure and ground state.", "Learned potentials relaxed some other structures of this formula and put them higher, and DFT didn't calculate them, so one may still be lower."], "on_the_method": {"known_error": "Twenty donors' levels were 0.13 eV from measured ones on average, but the eight deeper than 0.1 eV were 0.3 off and the worst 1.2."}}, "run_times": {"this_property": ["Our DFT code, r²SCAN single point, 2 runs (4 atoms): 9 s (108 k-points) and 13 s (392 k-points) on 4 vCPUs (Intel Xeon).", "Our DFT code, r²SCAN single point with band energies, 3 runs (4 atoms): from 6 s (108 k-points, bands at 8 k-points) to 12 s (196 k-points, bands at 4 k-points) on 4 vCPUs (Intel Xeon), summing to 28 s.", "Our DFT code, HSE06 single point (4 atoms, 108 k-points): 22 s on 16 vCPUs (Intel Xeon).", "Our DFT code, r²SCAN DFPT Γ-point phonons, permittivity and Born charges with their ground state (4 atoms, 108 k-points, 144-point k-mesh for the field's response in a reduced basis, 400-point k-mesh for the sum of the electric susceptibility): 4.4 min on 4 vCPUs (Intel Xeon).", "pydefect, finite-size charge corrections, 9 runs: 2 to 3 s each on 4 vCPUs, summing to 25 s.", "Its runs, timed or not, include those on the perfect crystal, and the semilocal search for the defect's structures."]}}